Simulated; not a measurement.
{"formula": "Cs5SiP3", "space_group": "Pnma", "property": "electronic permittivity and Born charges", "method": {"name": "HSE06 perturbation theory, with the ions held, on the structure from r²SCAN+rVV10", "program": "dft", "known_error": "In our tests of HSE06 on 19 crystals without moments, the electronic permittivity was typically 2% from the measured one, and at worst 35% too low."}, "notes": ["The indices and the reflectance, at normal incidence, hold well below the gap and above the vibrations, and the polarisability is by Clausius and Mossotti's relation. A single permittivity is a mean over directions, and the single index and the reflectance follow from the mean electronic permittivity. The principal indices are listed lowest first, and the birefringence is their spread.", "Tensors have x along a and y in the plane of a and b, and a Born tensor is that of the atom at its site's listed position, with a row for each direction of the field. An element's sites are numbered in the structure's order.", "The structure's stability wasn't tested in HSE06."], "caution": "Some of these results are doubtful; see the notes after them.", "values": {"electronic_permittivity": 5.33, "refractive_index": 2.31, "principal_refractive_indices": [2.136, 2.376, 2.406], "birefringence": 0.271, "reflectance_below_the_gap": 0.157, "electronic_polarisability_Å3_per_formula_unit": 45.4, "electronic_permittivity_tensor": [[5.65, 0, 0], [0, 4.56, 0], [0, 0, 5.79]], "born_charges_e": [{"site": "Cs1", "mean": 1.39, "tensor": [[1.44, 0, 0.06], [0, 1.28, 0], [-0.06, 0, 1.45]]}, {"site": "Cs2", "mean": 1.14, "tensor": [[1.31, 0, -0.1], [0, 1.39, 0], [-0.16, 0, 0.73]]}, {"site": "Cs3", "mean": 1.21, "tensor": [[1.23, 0, 0.09], [0, 0.98, 0], [0.21, 0, 1.41]]}, {"site": "Cs4", "mean": 1.19, "tensor": [[0.64, 0, 0.01], [0, 1.53, 0], [-0.08, 0, 1.4]]}, {"site": "Cs5", "mean": 1.21, "tensor": [[1.25, 0, 0.05], [0, 1.44, 0], [0.02, 0, 0.92]]}, {"site": "Si", "mean": 1.57, "tensor": [[2.93, 0, -0.13], [0, -1.01, 0], [-0.15, 0, 2.79]]}, {"site": "P1", "mean": -2.59, "tensor": [[-3.73, 0, -0.15], [0, -1.87, 0], [-0.37, 0, -2.16]]}, {"site": "P2", "mean": -2.54, "tensor": [[-2.18, 0, -0.5], [0, -1.82, 0], [-0.36, 0, -3.63]]}, {"site": "P3", "mean": -2.58, "tensor": [[-2.89, 0, 0.78], [0, -1.93, 0], [0.88, 0, -2.91]]}]}, "structure": {"cell": {"a": 14.034, "b": 5.961, "c": 15.394}, "sites": [["Cs", "4c", 0.0468, 0.25, 0.1543], ["Cs", "4c", 0.0625, 0.25, 0.4529], ["Cs", "4c", 0.1199, 0.25, 0.6884], ["Cs", "4c", 0.2762, 0.25, 0.2966], ["Cs", "4c", 0.3543, 0.25, 0.5513], ["Si", "4c", 0.2604, 0.25, 0.9367], ["P", "4c", 0.1062, 0.25, 0.9152], ["P", "4c", 0.3066, 0.25, 0.0723], ["P", "4c", 0.3634, 0.25, 0.8292]], "relaxed_in": "r²SCAN+rVV10", "starting_structure": "a measured one from the Crystallography Open Database"}, "ground_state": {"method": "r²SCAN+rVV10", "program": "dft", "energy_above_hull_meV_per_atom": 0, "magnetic_order": "none"}, "notes_on_the_results": {"notes": ["Those differ slightly, which adds to the error of any difference between the runs, and can by itself fail a check.", "The field's k-mesh was a little too coarse. So HSE06's response is corrected by two thirds of the change that r²SCAN shows from that mesh to a converged one, since HSE06's electronic permittivity changed by about that share in our tests. Uncorrected, the mean electronic permittivity is 5.26.", "Where the gap without exact exchange is narrow or closed, as it is here, HSE06's electronic permittivity can be far off.", "The remaining notes are on the crystal's structure and ground state.", "At its size, the gap in r²SCAN+rVV10 is typically 20 to 40% too narrow, by our tests, and can be under half the real one."]}, "run_times": {"this_property": ["HSE06 single point (36 atoms, 8 k-points): 84 s on 16 vCPUs (Intel Xeon).", "HSE06 DFPT permittivity and Born charges with their ground state (36 atoms, 8 k-points): 7.3 h on 32 vCPUs (Intel Xeon).", "r²SCAN DFPT permittivity and Born charges with their ground state (36 atoms, 8 k-points): 9.3 min on 16 vCPUs (Intel Xeon).", "r²SCAN DFPT permittivity and Born charges with their ground state (36 atoms, 20 k-points, further k-points of its own for the field's response): 79 s on 16 vCPUs (Intel Xeon).", "Together these used 237 vCPU-hours."]}}